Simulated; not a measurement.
{"formula": "InSbO4", "space_group": "P2_1/c", "property": "point defect", "of": {"defect": "interstitial Sb"}, "method": {"name": "HSE06 supercell at one k-point, with the atoms held where r²SCAN left them after a search in PBEsol, and corrected for its size", "program": "VASP 6.6.1, with our DFT code for the band gap and the permittivities, and pydefect 0.10.1 for the correction"}, "notes": ["Charges from +5 to +1 were calculated, in a supercell of 72 atoms whose images lie 9.6 Å apart. There, at one mean-value k-point, away from Γ, VASP relaxed 19 defect structures with PBEsol, and then, with r²SCAN, the best at each charge that the defect held. A relaxation stops, often at its first step in the second functional, once it is predicted to gain under 4 meV more in the first or 8 meV in the second, and that gain is counted. One that runs out of steps may have up to 50 meV left. The size correction (after Kumagai and Oba) uses a static permittivity of 9.8 to 13.0 by axis.", "VASP then ran HSE06 on four of the defect's structures and on the perfect cell, with the atoms held. Those are the states that were stable in r²SCAN or might become so, and the hybrid hasn't tested any other charge. The valence-band top is the perfect cell's highest level, moved by r²SCAN's step from its k-point to the true top, and the gap of 2.7 eV is HSE06's by our DFT code. These values leave out spin–orbit coupling, which hardly changes the ground state's gap.", "Only its likeliest places were calculated, so a lower one may have been missed. Only the nearest neighbours are listed, so longer bonds may be left out.", "The remaining notes are on the crystal's structure and ground state.", "The gap of an oxide of Zn, Cd, In or tetravalent Sn in r²SCAN is often half the real one."], "caution": "Some of these results are doubtful; see the notes after them.", "values": {"host_band_gap_eV": 2.74, "stable_charges": [5, 3, 2, 1, 0], "further_charges_may_be_stable": true, "transition_levels": [{"charges": "+5/+3", "above_valence_band_eV": 1.35, "below_conduction_band_eV": 1.39}, {"charges": "+3/+2", "above_valence_band_eV": 2.53, "below_conduction_band_eV": 0.21, "kind": "shallow donor"}, {"charges": "+2/+1", "above_valence_band_eV": 2.64, "below_conduction_band_eV": 0.1, "kind": "shallow donor"}, {"charges": "+1/0", "above_valence_band_eV": 2.71, "below_conduction_band_eV": 0.02, "kind": "shallow donor"}]}, "structure": {"cell": {"a": 5.754, "b": 4.802, "c": 5.691, "beta": 111.22}, "sites": [["In", "2a", 0, 0, 0], ["Sb", "2d", 0.5, 0, 0.5], ["O", "4e", 0.1712, 0.1714, 0.3686], ["O", "4e", 0.3631, 0.7141, 0.6737]], "relaxed_in": "r²SCAN", "starting_structure": "a calculated one from the Alexandria database"}, "ground_state": {"method": "r²SCAN", "program": "our DFT code", "energy_above_hull_meV_per_atom": 0, "magnetic_order": "none"}, "notes_on_the_results": {"notes": ["As the Fermi level rises through the gap, the defect's charge goes from +5 to +3, then +2, then +1, then 0. (+5/+3) lies 1.35 eV above the valence-band top and 1.39 eV below the conduction-band bottom. It takes more than one electron at once (negative U), and there the charge +4 lies 0.44 eV higher. (+3/+2) is shallow: no deeper state of its electron was found, and a hydrogen-like model with a calculated band mass of 0.24 free-electron masses binds it by roughly 0.21 eV. (+2/+1) is shallow: no deeper state of its electron was found, and a hydrogen-like model with a calculated band mass of 0.24 free-electron masses binds it by roughly 0.095 eV. (+1/0) is shallow: no supercell had that charge, and a hydrogen-like model with a calculated band mass of 0.24 free-electron masses binds it by roughly 0.024 eV. No negative state was found to be stable in the gap.", "Counting from the valence-band top, the study from r²SCAN's energies, in the same gap, has (+5/+4) at 1.31 eV; (+4/+3) at 1.43 eV; (+3/+2) shallow, about 0.21 eV from the conduction-band bottom by a hydrogen-like model; (+2/+1) shallow, about 0.095 eV from the conduction-band bottom by a hydrogen-like model; (+1/0) shallow, about 0.024 eV from the conduction-band bottom by a hydrogen-like model. That study's energy at a charge of +4 isn't plain r²SCAN's, whose self-interaction tends to spread a carrier. The trapped electron's energy is taken from its orbital, as calculated in the same structure without that carrier. Not all of that study's levels are settled.", "At a charge of +3, it has 4 O at 1.98 to 2.11 Å, and one In atom has moved 1.6 Å away from it. At a charge of +5, it has 6 O at 1.91 to 2.18 Å, and one In atom has moved 1.6 Å away from it.", "In HSE06 some of the charge is in a band at a charge of +2, so that state is left out.", "With self-interaction taken out, the study in r²SCAN traps an electron 1.43 eV from the conduction-band bottom, at a charge of +4. Methods can differ by half an eV or more on such a carrier, even on one structure.", "No run was made at a charge of 0, so a deeper state there isn't ruled out. No run was made at a negative charge, since the search stops where PBEsol shows no level of the defect's own for more electrons, so such a state isn't ruled out. At a charge of +5 the correction for the cell's size is 5.6 eV. It takes the charge as a point, and hasn't been tested here at so high a charge, so what rests on that state is less sure than usual.", "These further numbers aren't settled. A state at a charge of +2 isn't counted, since some of the charge is in a band. If it is counted, then by HSE06's own states, at +5, +4, +3 and +2, (+3/+2) lies 0.95 eV inside the conduction band. The energy of so spread an electron depends on the cell. At its one k-point, the perfect crystal's lowest empty level lies 0.95 eV above the conduction-band bottom, and the electron gains up to 0.15 eV by exchange with itself.", "A shallow level's depth isn't the hybrid's own, since the model takes its mass and permittivity from the study in r²SCAN. HSE06 often makes so wide a gap too narrow, by a few tenths of an eV or, in the widest, by over 2 eV, so levels may lie further from one edge or both than is given, and one just inside the true gap may be missed."], "on_the_method": {"known_error": "This sort of defect wasn't checked systematically, but donors' levels deeper than 0.1 eV were 0.3 eV from measured ones on average, and anion vacancies' 0.5 eV."}}, "run_times": {"this_property": ["Our DFT code, r²SCAN single point (12 atoms, 64 k-points): 11 s on 4 vCPUs (AMD EPYC).", "Our DFT code, HSE06 single point (12 atoms, 64 k-points): 28 s on 16 vCPUs (AMD EPYC).", "Our DFT code, r²SCAN single point with band energies (12 atoms, 126 k-points, bands at 4 k-points): 13 s on 4 vCPUs (AMD EPYC).", "Our DFT code, r²SCAN DFPT Γ-point phonons, permittivity and Born charges with their ground state (12 atoms, 96 k-points, further k-points of its own for the field's response): 83 s on 16 vCPUs (AMD EPYC).", "pydefect, finite-size charge corrections, 32 runs: 2 to 5 s each on 4 vCPUs, summing to 90 s.", "Its runs, timed or not, include those on the perfect crystal, and the semilocal search for the defect's structures."]}}